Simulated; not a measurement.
{"property": "binding energies and charge levels of a defect pair", "host": "β-Si₃N₄", "formula": "Si3N4", "space_group": "P6_3/m", "defect": "C on a site of N next to C on a site of N", "symbol": "C_N–C_N", "method": "The defects' values and the gaps are calculated by DFT, and not measured. The main ones are the hybrid HSE06's, with PBE0's and r²SCAN's beside them where those were obtained. The program is the DFT code, a plane-wave PAW code, at 420 eV, with one mean-value k-point in each supercell. In every functional the cell is held at r²SCAN's lattice, and the host's sites and the distances between them are r²SCAN's. At each charge r²SCAN relaxed many starts in the small cell (sites, bonds made or broken, spins and random moves), and the best of those in the main cell. HSE06 then relaxed the best few at the charges that might be stable, with further starts where a carrier might settle on one atom. PBE0, whose gap is wider, relaxed HSE06's lowest states again. Charged cells have Kumagai and Oba's correction (Phys. Rev. B 89, 195205), by our own code, with the static permittivity. Band edges are the perfect crystal's in the same functional, a hybrid's from a coarse mesh plus r²SCAN's change to a fine one, and they aren't shifted to the measured gap. As a check of the size, r²SCAN's lowest structures were relaxed again in the large cell. There is no spin–orbit coupling, dispersion term or vibrational energy. Each run's spin is collinear and fixed. Open shells with no net spin were tried only on dangling bonds in a covalent crystal, or where some moments had turned over by themselves. Holes on separate anions were mostly tried only with parallel spins, so their net spin is undecided.", "known_error": "Against 60 measured levels of pairs, most of them in Si and none a deep one in an oxide, this method's HSE06 missed by 0.09 eV on average and by at most 0.42, so close levels or spins may be in the wrong order, and 14 of the 60 came out metastable or at or beyond a band's edge. Against 18 measured binding energies HSE06 missed by 0.21 eV on average and by at most 0.74, nearly always binding too strongly. Other functionals' values weren't checked against measurements. Levels in wide-gap oxides and nitrides are probably less sure, since they move with the share of exact exchange. The large cell moved about 95% of r²SCAN's levels and bindings by 0.09 eV or less, though it tends to move a layered host's further. Searching 61 defects again, with three times the random moves, found a lower state in HSE06 for 5 of them, by 0.2 to 0.5 eV, and at 7 of 183 stable charges.", "definitions": "The two parts are nearest neighbours of their kinds of site, and an interstitial lies beside its partner or on an atom beside it. A binding energy is the separate parts' energy less the pair's, so it's positive where they attract. At a fixed charge the parts share it in the cheapest way that their counted states allow, which may leave a hole (h⁺) or an electron (e⁻) to the crystal. At a given Fermi level each has its own stable charge, and electrons come and go at that level. A neutral defect is the lowest of its neutral state and its charged ones with their carriers given to the crystal, at the band's edge or self-trapped. Each charge has the lowest sites, shape and spin that were found for it, so a level may join states on unlike sites. Levels are thermodynamic. Stable charges, structures and unlabelled values are HSE06's. A level at or just beyond an edge is of a localised state, and may lie inside the real gap, above all where HSE06's is too narrow. Another functional's values are for the same charges, from its own valence band, and may lie outside its own gap. They're left out where no such state was obtained in it, or its lowest isn't counted. A state isn't counted if a carrier has over 30% of its weight spread on the far half of the atoms, so shallow, hydrogen-like levels are missing, and such a donor or acceptor shows as charged across the gap. Nor is one in which the host breaks down at an extreme charge, by joining its anions with more holes than the parts bring or by further atoms leaving their sites, though most that have a milder charge's shape do count, as do most pairs with v_O at +2. Such states weren't searched in full. A state's energy is its cell's less the perfect cell's, with its electrons exchanged at the valence band's top and no reservoir for its atoms. Its nearest atoms are in Å from its middle. An atom's moment is the spin in its share of the cell, which can be a neighbour's dangling bond's. A small v is a vacancy.", "notes_with_values_in_HSE06_unless_they_name_another_method": [], "band_gap_eV": {"HSE06": 5.78, "PBE0": 6.54, "r2SCAN": 4.99}, "binding_energies": {"at_fixed_charge": [{"reaction": "C_N(0) + C_N(0) → C_N–C_N(0)", "binding_eV": {"HSE06": 2.16, "PBE0": 2.15, "r2SCAN": 1.83, "r2SCAN_in_the_large_cell": 1.84}}, {"reaction": "C_N(-1) + C_N(-1) → C_N–C_N(-2)", "binding_eV": {"HSE06": -0.52, "PBE0": -0.52, "r2SCAN": -0.51, "r2SCAN_in_the_large_cell": -0.54}}], "by_fermi_level_in_HSE06": [{"fermi_level": "the valence band's top", "reaction": "C_N(+1) + C_N(+1) + 2 e⁻ → C_N–C_N(0)", "binding_eV": {"HSE06": -0.09}}, {"fermi_level": "mid-gap", "reaction": "C_N(-1) + C_N(-1) → C_N–C_N(0) + 2 e⁻", "binding_eV": {"HSE06": 0.5}}, {"fermi_level": "the conduction band's bottom", "reaction": "C_N(-1) + C_N(-1) → C_N–C_N(-2)", "binding_eV": {"HSE06": -0.52}}], "between_neutral_defects_in_HSE06": {"binding_eV": {"HSE06": 2.16}, "with_their_carriers_in_the_crystal": []}}, "stable_charges_in_HSE06": [0, -2], "charge_transition_levels": [{"transition": "(0/-2)", "above_valence_band_eV": {"HSE06": 3.39, "PBE0": 3.78, "r2SCAN": 2.68, "r2SCAN_in_the_large_cell": 2.7}, "below_conduction_band_in_HSE06_eV": 2.38}], "levels_of_metastable_charges_between": [{"transition": "(0/-1)", "above_valence_band_eV": {"HSE06": 3.95, "r2SCAN": 3.07}, "below_conduction_band_in_HSE06_eV": 1.82}, {"transition": "(-1/-2)", "above_valence_band_eV": {"HSE06": 2.84, "r2SCAN": 2.29}, "below_conduction_band_in_HSE06_eV": 2.94}], "parts_alone": {"C_N": {"stable_charges_in_HSE06": [1, 0, -1], "charge_transition_levels": [{"transition": "(+1/0)", "above_valence_band_eV": {"HSE06": 1.13, "PBE0": 1.5, "r2SCAN": 0.3, "r2SCAN_in_the_large_cell": 0.31}, "below_conduction_band_in_HSE06_eV": 4.65}, {"transition": "(0/-1)", "above_valence_band_eV": {"HSE06": 2.06, "PBE0": 2.44, "r2SCAN": 1.51, "r2SCAN_in_the_large_cell": 1.52}, "below_conduction_band_in_HSE06_eV": 3.72}]}}, "states": [{"method": "HSE06", "charge": 2, "stable_for_fermi_levels_eV": null, "net_spin_μB": 0, "structure": "One C lies 0.65 Å from a 3-fold site of N, with 1 C at 1.44 Å and 3 Si at 1.92 to 1.98 Å. One C lies 0.90 Å from a 3-fold site of N, with 1 C at 1.44 Å and 2 Si at 1.92 to 1.93 Å. Those two atoms are 1.44 Å apart.", "energy_eV": {"HSE06": 271.687}, "of_which_Kumagai_Oba_correction_eV": 0.829}, {"method": "HSE06", "charge": 1, "stable_for_fermi_levels_eV": null, "net_spin_μB": 1, "structure": "One C lies 0.68 Å from a 3-fold site of N, with 1 N at 1.66 Å and 3 Si at 1.89 to 1.91 Å. One C lies on a 3-fold site of N, with 3 Si at 1.81 to 1.83 Å. Those two atoms are 3.21 Å apart. Its largest moments, in μB, are 0.76 on C.", "energy_eV": {"HSE06": 271.835}, "of_which_Kumagai_Oba_correction_eV": 0.205}, {"method": "HSE06", "charge": 0, "stable_for_fermi_levels_eV": [0.0, 3.39], "net_spin_μB": 0, "structure": "One C lies 0.61 Å from a 3-fold site of N, with 1 C at 1.68 Å and 3 Si at 1.88 Å. One C lies 0.61 Å from a 3-fold site of N, with 1 C at 1.68 Å and 3 Si at 1.88 Å. Those two atoms are 1.68 Å apart.", "energy_eV": {"HSE06": 270.855}, "of_which_Kumagai_Oba_correction_eV": 0, "nearest_atoms": ["C 0.00 0.00 0.84", "C 0.00 0.00 -0.84", "Si 1.65 0.72 1.38", "Si -0.21 -1.79 1.38", "Si -1.45 1.07 -1.38", "Si -1.45 1.07 1.38", "Si -0.21 -1.79 -1.38", "Si 1.65 0.72 -1.38"]}, {"method": "HSE06", "charge": -1, "stable_for_fermi_levels_eV": null, "net_spin_μB": 1, "structure": "One C lies on a 3-fold site of N, with 3 Si at 1.78 Å. One C lies on a 3-fold site of N, with 3 Si at 1.78 Å. Those two atoms are 2.64 Å apart. Its largest moments, in μB, are 0.40 on C and 0.40 on C.", "energy_eV": {"HSE06": 274.808}, "of_which_Kumagai_Oba_correction_eV": 0.217}, {"method": "HSE06", "charge": -2, "stable_for_fermi_levels_eV": [3.39, 5.78], "net_spin_μB": 0, "structure": "One C lies on a 3-fold site of N, with 3 Si at 1.73 to 1.75 Å. One C lies on a 3-fold site of N, with 3 Si at 1.73 to 1.75 Å. Those two atoms are 3.27 Å apart.", "energy_eV": {"HSE06": 277.644}, "of_which_Kumagai_Oba_correction_eV": 0.845, "nearest_atoms": ["C 1.45 0.19 0.73", "C -1.45 -0.19 -0.73", "Si -1.58 1.54 -0.73", "Si 1.58 -1.54 0.73", "Si 1.39 1.15 2.18", "Si -1.39 -1.15 -2.18", "Si 1.35 1.15 -0.72", "Si -1.35 -1.15 0.72"], "next_state_found": {"method": "HSE06", "higher_by_eV": {"HSE06": 0.13}, "net_spin_μB": 0, "structure": "One C lies on a 3-fold site of N, with 3 Si at 1.73 to 1.76 Å. One C lies on a 3-fold site of N, with 3 Si at 1.73 to 1.76 Å. Those two atoms are 2.97 Å apart."}}, {"method": "HSE06", "charge": -3, "stable_for_fermi_levels_eV": null, "net_spin_μB": 1, "structure": "One C lies on a 3-fold site of N, with 3 Si at 1.73 to 1.76 Å. One C lies on a 3-fold site of N, with 3 Si at 1.74 to 1.77 Å. Those two atoms are 2.96 Å apart. Its largest moments, in μB, are 0.24 on Si and 0.24 on Si.", "energy_eV": {"HSE06": 284.39}, "of_which_Kumagai_Oba_correction_eV": 1.756}], "search": {"charges_tried": [-4, -3, -2, -1, 0, 1, 2], "r2SCAN_relaxations_in_the_small_cell": 408, "r2SCAN_relaxations_in_the_main_cell": 37, "HSE06_relaxations": 16}, "host_crystal": {"lattice": "relaxed in r²SCAN", "primitive_cell_Å": ["0.0000 0.0000 -2.9056", "3.8027 -6.5865 0.0000", "-7.6055 0.0000 0.0000"], "atoms_Å": ["Si -4.0126 -3.9121 -2.1792", "Si 0.2099 -2.6744 -0.7264", "Si 1.3817 -5.4311 -0.7264", "Si -5.1844 -1.1554 -2.1792", "Si -2.2112 -1.5190 -2.1792", "Si -1.5916 -5.0676 -0.7264", "N -3.8027 -2.1955 -2.1792", "N 0.0000 -4.3910 -0.7264", "N -2.4278 -4.6168 -2.1792", "N -1.3750 -1.9697 -0.7264", "N -4.8211 -4.4109 -0.7264", "N 1.0184 -2.1756 -2.1792", "N 1.4094 -6.3806 -2.1792", "N -5.2121 -0.2059 -0.7264"], "static_permittivity_in_r2SCAN_xx_yy_zz": [7.7, 7.7, 7.7], "supercells": {"small": {"atoms": 84, "nearest_image_Å": 9.6}, "main": {"atoms": 168, "nearest_image_Å": 13.2, "matrix": [[0, 2, 1], [0, 1, -1], [-4, -1, 0]], "k_point": [0.105, -0.188, -0.292]}, "large": {"atoms": 336, "nearest_image_Å": 16.3}}}, "run_times": ["search of many r²SCAN relaxations, four at a time, in the small cell, 9 runs (84 atoms): 574 to 939 s each on 16 vCPUs (AMD EPYC).", "r²SCAN relaxation, in the main cell, 38 runs: 33 to 193 s each on 8 vCPUs (AMD EPYC, Intel Xeon).", "HSE06 band edges, in the primitive cell (14 atoms): 13 s on 32 vCPUs (AMD EPYC).", "r²SCAN band edges, in the primitive cell, 2 runs (14 atoms): 4 to 16 s each on 32 vCPUs (AMD EPYC).", "HSE06 relaxation, in the main cell, 17 runs: 5 to 13 s each on one H100.", "r²SCAN relaxation, in the large cell: 35 s on 32 vCPUs (AMD EPYC).", "r²SCAN relaxation, in the large cell, 2 runs: 5 s each on one H100.", "PBE0 relaxation, in the main cell, 3 runs: 5 s each on one H100.", "PBE0 band edges, in the primitive cell (14 atoms): 11 s on 32 vCPUs (AMD EPYC)."]}